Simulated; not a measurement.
{"formula": "Np(PO4)Cl", "space_group": "C2/m", "property": "band gap", "method": {"name": "HSE06, without phonons or spin–orbit coupling", "program": "dft", "known_error": "We have no test on such magnets, and in our tests on four magnetic dioxides of actinides HSE06 missed the measured gap by 0.3 eV on average."}, "notes": ["Whether the gap is direct is judged in the zone of the magnetic cell, which is twice as large as the crystal's primitive cell and folds its bands.", "Spin–orbit coupling, which is left out, splits a partly filled f shell, and may change this gap markedly.", "The remaining notes are on the crystal's structure and ground state.", "A partly filled 5f shell has several states in r²SCAN, and a calculation can end in one that is up to 0.1 eV per atom above the lowest, with another gap and another ranking of the magnetic orders.", "The ground state's moments on neptunium are the spins alone, without the orbital moments that spin–orbit coupling brings. The real moments on neptunium, and their order, may be quite different, or they may vanish.", "r²SCAN puts the filled 5f levels of neptunium too high and the empty ones too low, so the real gap may be much wider than r²SCAN's, as it was by 1.5 to 2 eV in our tests of three dioxides.", "r²SCAN can choose the wrong magnetic order, or give one to a crystal that really has none."], "structure": {"cell": {"a": 9.707, "b": 6.894, "c": 6.484, "beta": 104.13}, "sites": [["Np", "4i", 0.2358, 0, 0.1525], ["P", "4i", 0.365, 0, 0.7372], ["O", "4i", 0.288, 0, 0.5025], ["O", "4i", 0.4755, 0, 0.2331], ["O", "8j", 0.1853, 0.325, 0.1469], ["Cl", "4i", 0.0217, 0, 0.7618]], "relaxed_in": "r²SCAN", "starting_structure": "a calculated one from the Alexandria database"}, "values": {"band_gap_eV": 3.4, "gap_type": "indirect", "least_direct_gap_eV": 3.43, "band_gap_with_spin_orbit_eV": null}, "ground_state": {"method": "r²SCAN", "program": "dft", "energy_above_hull_meV_per_atom": 0, "band_gap_eV": 1.47, "band_gap_with_spin_orbit_eV": 1.38, "magnetic_order": "antiferromagnetic"}, "notes_on_the_results": {"notes": ["HSE06 with spin–orbit coupling isn't set up here for magnets. The change that the coupling makes in r²SCAN would leave a gap of 3.30 eV, but what it does to this partly filled shell there needn't hold in HSE06."]}, "run_times": {"this_property": ["HSE06 single point with band energies (28 atoms, 30 k-points, bands at 6 k-points, spin-polarised): 18 min on 16 vCPUs (Intel Xeon).", "HSE06 single point with band energies (28 atoms, 30 k-points, bands at 6 k-points, spin-polarised): 10 min on 32 vCPUs (Intel Xeon).", "PBEsol+U single point, 2 runs (28 atoms, 9 k-points, spin-polarised): 15 to 34 s each on 4 vCPUs (Intel Xeon).", "PBEsol+U search for the lowest filling of the orbitals (28 atoms, 9 k-points, spin-polarised, light settings): 5.7 min on 4 vCPUs (Intel Xeon).", "Together these used 11 vCPU-hours."]}}